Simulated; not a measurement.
{"formula": "La4IrSn", "space_group": "C2/c", "property": "Mössbauer parameters", "of": {"nucleus": "193Ir"}, "method": {"name": "r²SCAN", "program": "dft", "known_error": "These runs use's own PAW data, which differ from the ground state's."}, "notes": ["Spin–orbit coupling is left out, which can move the gradients at and beside Ir and Sn. In our tests it moved some heavy elements' by next to nothing, and Bi's in Bi₂Se₃ by over half."], "values": {"sites": {"Ir": {"isomer_shift_mm_per_s": 3.11, "quadrupole_splitting_mm_per_s": 4.53, "Vzz_1e21_V_per_m2": 27.3, "asymmetry": 0.69, "Vzz_axis": "at 14° to its shortest bond (to La)"}}}, "structure": {"cell": {"a": 16.223, "b": 5.96, "c": 8.246, "beta": 105.62}, "sites": [["La", "8f", 0.0774, 0.1509, 0.9373], ["La", "8f", 0.1795, 0.3703, 0.638], ["Ir", "4c", 0.25, 0.25, 0], ["Sn", "4e", 0, 0.353, 0.25]], "relaxed_in": "r²SCAN", "starting_structure": "a calculated one from the Alexandria database"}, "ground_state": {"method": "r²SCAN", "program": "dft", "energy_above_hull_meV_per_atom": 95, "magnetic_order": "none"}, "notes_on_the_results": {"notes": ["The parameters are for atoms at rest. Velocities are for the γ ray of 73 keV. The splitting has the sign of eQVzz, for the ground level's tabulated quadrupole moment Q of +751 mb (Stone, IAEA, INDC(NDS)-0833, 2021).", "By Löwdin's projections in the DFT code, Ir's d orbitals hold 7.99 electrons, and dxy + dx²−y² − (dxz + dyz)/2 − dz² is +0.05, with z along the axis of Vzz. These counts move charge from anions to cations, so they compare only between sites with like neighbours, and to about 0.03 electron. A positive imbalance makes Vzz more positive, but uneven p orbitals, which aren't counted, often outweigh it.", "The isomer shift is against Ir metal, from the density at the nucleus by a straight line that is fitted to the measured shifts of 7 sites. So few sites make the known error itself unsure, and five of them are complex ions, which we calculated in salts of our own choice."]}, "run_times": {"this_property": ["r²SCAN single point with electric field gradients (12 atoms, 512 k-points): 2.5 min on 4 vCPUs (Intel Xeon).", "r²SCAN single point with electric field gradients on a coarser k-mesh as a check (12 atoms, 240 k-points): 2.0 min on 4 vCPUs (Intel Xeon).", "r²SCAN single point (12 atoms, 240 k-points): 40 s on 16 vCPUs (Intel Xeon).", "Together these used 29 vCPU-minutes."]}}